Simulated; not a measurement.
{"formula": "Cu5Au7", "space_group": "C2/m", "property": "Bader charges", "method": {"name": "r²SCAN, with Bader's analysis of the density", "program": "our DFT code", "known_error": "In our tests on over 100 crystals, our DFT code's and VASP's mean charges of an element differed by 0.01 e in the median, and by about 0.3 e at most, in perchlorates, where our DFT code's match a calculation with all the electrons."}, "notes": ["Sites are numbered by element in the order of the structure's list, and are given only where an element's atoms differ by 0.05 e or more.", "A Bader charge is not an oxidation state: in a salt it's usually smaller, and in an alloy it also counts how the atoms share the space.", "Our own script averages the atoms' charges, and gives any maximum of the density on a bond between two like atoms of a non-metal or metalloid to those atoms.", "Electrons between the atoms, as in an electride, count as an atom's unless the density has a maximum there.", "The values leave out spin–orbit coupling."], "values": {"mean_charges_e": {"Cu": 0.3, "Au": -0.22}, "charges_of_unlike_sites_e": {"Cu1": 0.38, "Cu2": 0.25, "Cu3": 0.32, "Au1": -0.25, "Au2": -0.12, "Au3": -0.2, "Au4": -0.31}, "mean_basin_volumes_Å3": {"Cu": 11.4, "Au": 17.8}}, "structure": {"cell": {"a": 13.93, "b": 2.842, "c": 10.948, "beta": 123.12}, "sites": [["Cu", "2a", 0, 0, 0], ["Cu", "4i", 0.1694, 0, 0.4957], ["Cu", "4i", 0.2834, 0, 0.2816], ["Au", "2d", 0, 0.5, 0.5], ["Au", "4i", 0.0725, 0, 0.7621], ["Au", "4i", 0.3268, 0, 0.9667], ["Au", "4i", 0.3851, 0, 0.7431]], "relaxed_in": "r²SCAN", "starting_structure": "a calculated one from the Alexandria database"}, "ground_state": {"method": "r²SCAN", "program": "our DFT code", "energy_above_hull_meV_per_atom": 32, "magnetic_order": "none"}, "run_times": {"this_property": ["Our DFT code, r²SCAN single point with Bader charges (12 atoms, 500 k-points): 29 s on 16 vCPUs (Intel Xeon)."]}}